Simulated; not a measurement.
{"formula": "GdAlO3", "space_group": "Pnma", "property": "the elastic constants, and the bulk, shear and Young's moduli", "method": {"name": "small strains, starting from the crystal as relaxed in PBEsol", "program": "our DFT code", "run_in": "PBEsol", "as_run": ["Our DFT code strained the relaxed crystal, in PBEsol."], "in_general": "The cell is strained slightly along each independent direction, its atoms are relaxed, and the elastic constants are read from the stresses, in the ground state's own method and magnetic order. The moduli are Hill's means for a dense polycrystal at 0 K. They say how a perfect crystal gives at first, and nothing of when it yields or breaks. Our DFT code, VASP or ABINIT gives the forces and stresses, and our own scripts fit the constants to them. Outside our DFT code they also relax the atoms, and they correct VASP's stress for its cutoff."}, "notes": ["Our DFT code strained the relaxed crystal, in PBEsol."], "structure": {"cell": {"a": 5.31, "b": 7.426, "c": 5.228}, "sites": [["Gd", "4c", 0.0437, 0.25, 0.4898], ["Al", "4a", 0, 0, 0], ["O", "4c", 0.4831, 0.25, 0.5777], ["O", "8d", 0.2123, 0.5413, 0.7127]], "relaxed_in": "PBEsol", "starting_structure": "a measured one from the Crystallography Open Database"}, "values": {"bulk_modulus_in_GPa": 197, "shear_modulus_in_GPa": 115, "Young's_modulus_in_GPa": 288}, "notes_on_the_results": {"notes": ["Elastic constants in GPa (atoms relaxed under strains of about 1%, x along a and y in the plane of a and b): C₁₁ = 289, C₁₂ = 123, C₁₃ = 125, C₂₂ = 334, C₂₃ = 146, C₃₃ = 372, C₄₄ = 135, C₅₅ = 98.4, C₆₆ = 150.", "A polycrystal, by Hill's mean: bulk modulus 197 GPa, shear modulus 115 GPa, Young's modulus 288 GPa, Poisson's ratio 0.26."]}, "run_times": {"this_calculation": ["Our DFT code, PBEsol relaxation in a fixed cell for the elastic constants, 7 runs (20 atoms, 96 k-points, spin-polarised): from 20 s (2 steps) to 1.7 min (4 steps) on 16 vCPUs, summing to 6.5 min."]}}